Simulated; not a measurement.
{"formula": "Ba2PtAs3", "space_group": "Fmmm", "property": "Bader charges", "method": {"name": "r²SCAN+rVV10, with Bader's analysis of the density", "program": "our DFT code", "known_error": "In our tests on over 100 crystals, our DFT code's and VASP's mean charges of an element differed by 0.01 e in the median, and by about 0.3 e at most, in perchlorates, where our DFT code's match a calculation with all the electrons."}, "notes": ["A Bader charge is not an oxidation state: in a salt it's usually smaller, and in an alloy it also counts how the atoms share the space.", "Our own script averages the atoms' charges, and gives any maximum of the density on a bond between two like atoms of a non-metal or metalloid to those atoms.", "Electrons between the atoms, as in an electride, count as an atom's unless the density has a maximum there.", "The values leave out spin–orbit coupling."], "structure": {"cell": {"a": 9.371, "b": 9.346, "c": 14.862}, "sites": [["Ba", "8f", 0.25, 0.25, 0.25], ["Ba", "8h", 0, 0.2352, 0], ["Pt", "8i", 0, 0, 0.3241], ["As", "8i", 0, 0, 0.1629], ["As", "16n", 0.2187, 0, 0.4179]], "relaxed_in": "r²SCAN+rVV10", "starting_structure": "a calculated one from the Alexandria database"}, "values": {"mean_charges_e": {"Ba": 1.33, "Pt": -0.87, "As": -0.6}, "mean_basin_volumes_Å3": {"Ba": 26.7, "Pt": 27.9, "As": 27.1}}, "ground_state": {"method": "r²SCAN+rVV10", "program": "our DFT code", "energy_above_hull_meV_per_atom": 77, "magnetic_order": "none"}, "run_times": {"this_property": ["Our DFT code, r²SCAN+rVV10 single point with Bader charges (12 atoms, 288 k-points): 10 s on 16 vCPUs (AMD EPYC)."]}}